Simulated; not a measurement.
{"formula": "CaIrCl6", "space_group": "C2/m", "property": "effective masses", "method": {"name": "r²SCAN+rVV10 without spin–orbit coupling or phonons, as the bare bands' conductivity masses, averaged over each edge's carriers at 300 K", "program": "The DFT code and BoltzTraP2 26.3.1"}, "notes": ["A carrier's mass is the harmonic mean over directions.", "The distance to the next band is the least at one k-point, among the states within 0.1 eV of the edge.", "Spin–orbit coupling on its heavy atoms can change the masses markedly.", "The moments are held in their order, which a real crystal may have lost at 300 K. Another order, even of nearly the same energy, can halve or double a heavy mass.", "The remaining notes are on the crystal's structure and ground state.", "Without a U, the gap in r²SCAN+rVV10 of a compound with moments on an open d shell can be several times too narrow.", "The magnetic orders were compared without spin–orbit coupling, which is strong on Ir, and can change which is lowest.", "r²SCAN+rVV10 can choose the wrong magnetic order, or give one to a crystal that really has none."], "caution": "Some of these results are doubtful; see the notes after them.", "structure": {"cell": {"a": 7.726, "b": 9.499, "c": 6.722, "beta": 114.44}, "sites": [["Ca", "2a", 0, 0, 0], ["Ir", "2c", 0, 0, 0.5], ["Cl", "4i", 0.2697, 0, 0.4343], ["Cl", "8j", 0.132, 0.1733, 0.7694]], "relaxed_in": "r²SCAN+rVV10", "starting_structure": "a calculated one from the Alexandria database"}, "values": {"electron_mass_mₑ": 20, "electron_masses_by_direction_mₑ": {"at 5° from a": 9.8, "at 5° from the normal to the ab plane": 43, "along b": 47}, "electron_density_of_states_mass_mₑ": 10, "effective_density_of_conduction_states_at_300_K_per_cm3": 8.1e+20, "distance_to_the_next_conduction_band_of_its_spin_eV": 1.82, "hole_mass_mₑ": 17, "hole_masses_by_direction_mₑ": {"at 16° from [101]": 14, "along b": 16, "at 8° from [10−1]": 25}, "hole_density_of_states_mass_mₑ": 9.5, "effective_density_of_valence_states_at_300_K_per_cm3": 7.3e+20, "distance_to_the_next_valence_band_of_its_spin_eV": 0.06}, "ground_state": {"method": "r²SCAN+rVV10", "program": "dft", "energy_above_hull_meV_per_atom": 62, "magnetic_order": "antiferromagnetic", "kind_of_order_is_decided_in_this_method": false}, "notes_on_the_results": {"notes": ["The gap of these bands, 0.35 eV, is well under HSE06's, 1.48, so their edges may be other states than the real ones, or have other shapes.", "The magnetic cell is twice as large as the crystal's primitive cell. That folds the bands, so the next band can be the same one, brought from another wavevector.", "The remaining notes are on the crystal's structure and ground state.", "The magnetic order is undecided, since the lowest states are too close to rank with confidence.", "The gap depends on the order: in r²SCAN+rVV10 and on the same k-points, another state, with a net moment of 1.0 μB per formula unit, has a gap that is 0.16 eV narrower."], "on_the_method": {"known_error": "We have no test on magnets or on bands as narrow as its electrons' and holes', whose masses depend strongly on the functional, and whose real carriers often hop as small polarons."}}, "run_times": {"this_property": ["r²SCAN+rVV10 single point with band energies, 4 runs (16 atoms, 96 k-points, spin-polarised): from 51 s (bands at 109 k-points) to 82 s (bands at 320 k-points) on 16 vCPUs (Intel Xeon), summing to 4.3 min.", "BoltzTraP2, band interpolation and Boltzmann transport (16 atoms, 10 bands, 113 irreducible k-points): 5 s on 4 vCPUs (Intel Xeon).", "Together these used 69 vCPU-minutes."]}}